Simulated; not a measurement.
{"formula": "SrYNi2P2", "space_group": "P-3m1", "property": "Bader charges", "method": {"name": "r²SCAN, with Bader's analysis of the density", "program": "our DFT code", "known_error": "In our tests on over 100 crystals, our DFT code's and VASP's mean charges of an element differed by 0.01 e in the median, and by about 0.3 e at most, in perchlorates, where our DFT code's match a calculation with all the electrons."}, "notes": ["A Bader charge is not an oxidation state: in a salt it's usually smaller, and in an alloy it also counts how the atoms share the space.", "Our own script averages the atoms' charges, and gives any maximum of the density on a bond between two like atoms of a non-metal or metalloid to those atoms.", "Electrons between the atoms, as in an electride, count as an atom's unless the density has a maximum there."], "values": {"mean_charges_e": {"Sr": 1.37, "Y": 1.8, "Ni": -0.35, "P": -1.23}, "mean_basin_volumes_Å3": {"Sr": 18.2, "Y": 14.4, "Ni": 15.9, "P": 22.6}}, "structure": {"cell": {"a": 3.897, "c": 8.336}, "sites": [["Sr", "1a", 0, 0, 0], ["Y", "1b", 0, 0, 0.5], ["Ni", "2d", "1/3", "2/3", 0.2707], ["P", "2d", "1/3", "2/3", 0.731]], "relaxed_in": "r²SCAN", "starting_structure": "a calculated one from the Alexandria database"}, "ground_state": {"method": "r²SCAN", "program": "our DFT code", "energy_above_hull_meV_per_atom": 12, "magnetic_order": "none"}, "run_times": {"this_property": ["Our DFT code, r²SCAN single point with Bader charges (6 atoms, 882 k-points): 18 s on 4 vCPUs (AMD EPYC)."]}}